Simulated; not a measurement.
{"step": "HCOOH* → CHOH* + O*", "covered_by": "O*, 15 in the cell, or 13.5 a nm²", "face": "Mo(321)", "about": "Part of a network of reactions for the thermal atomic layer deposition of Mo on itself. The slab was cut from the crystal at rev-vdW-DF2's lattice (a = 3.149 Å), and is 8.2 Å thick, with its lowest 45% of atoms held. It has narrow (110) terraces, between close-packed steps. In rev-vdW-DF2's tests of this slab with Cl, CO and an adatom, a finer k-mesh than the energies' moved an energy of adsorption by up to 0.02 eV (0.9%), a wider cell (where the site was the same) by 0.010 eV (0.5%), and more held layers by 0.007 eV (0.4%), where the percentages are of those energies' mean size.", "method": "Plane-wave PAW DFT in our DFT code. rev-vdW-DF2 made the structures and vibrations, from starts that learned potentials proposed, and r²SCAN+rVV10, optB88-vdW and RPBE are single points on those structures. optB88-vdW is close kin to rev-vdW-DF2, so their agreement shows little. RPBE has no dispersion, so it binds large fragments too weakly, to the slab and to each other. A star marks what is adsorbed. Energies are electronic, with no zero-point energy unless they say so. PET-MAD ran with D3 dispersion. The slab is Mo66, with its lowest 30 atoms held, in a cell of 1.11 nm² by 25 Å, with a dipole correction. Its k-mesh is 2×2 shifted for structures and 3×3 for energies, which are extrapolated from a Gaussian smearing of 0.2 eV. Each energy had a search for lower electronic states. rev-vdW-DF2's also tested for a magnet, and the other methods have spin only where it found one. In a bond or a structure the slab's atoms are marked (s) and the layer's (l), and z is from the slab's highest atom under the layer alone. Atoms count as bonded within 1.22 times the sum of their covalent radii plus 0.1 Å, and hollows of different stacking aren't told apart. Wavenumbers are with the slab held still, so by the reduced mass the stretch of a bond to one of its atoms is too low, by up to about half where that atom is much the lighter. The layer is held still too, so the stretch of a heavy atom's bond to one of its light atoms can be several times too low. The layer's copies are spectators, and whatever the equation names is added to them. Every structure has that same count, which stay whole on the slab but are arranged anew, and its energy is taken against the layer alone, as its own search arranged it, which needn't be the lowest way. What is added can squeeze the spectators into the rest of a small cell, which can cost more than on a wide face at this coverage. Only a metal atom that is added, bare or in a complex, may bond to spectators, and not if one of its ligands is their like. Any other bond to one counts as another species, and so as another step. Whether such a layer would form, or last at a process's temperature, isn't tested here. Each reactant and product is at its lowest found, in a cell of its own with the whole layer.", "the_layer_alone_in_rev-vdW-DF2": {"copies_by_their_bonds": {"O to 3 Mo": 7, "O to 4 Mo": 5, "O to 2 Mo": 3}}, "search": "The learned potential PET-MAD began 18 scans and 40 guesses with the bonds half made, tried tops in 64 further arrangements of the spectators, and refined the lowest. DFT tried 2 of its lowest paths, and a lower one may exist. Moves between sites, of the spectators too, are taken to be faster than the step.", "known_errors": ["Against 15 barriers of small molecules on Ru, Rh, Ir and NiAl, derived from measurements (three are those of functionals that match molecular beams, one of them RPBE), the mean absolute error was 0.41 eV (46% of the mean size) in rev-vdW-DF2, 0.50 (55%) in r²SCAN+rVV10, 0.35 (39%) in optB88-vdW and 0.16 (18%) in RPBE. On average rev-vdW-DF2 put the 7 from the gas 0.56 eV (77%) too low, the 5 splittings on the surface 0.29 eV (31%) too low and the 3 recombinations 0.28 eV (22%) too high. In rev-vdW-DF2, 29 differences between them of over 0.2 eV (0.87 on average) were 58% off, and 86% had the right sign. So rev-vdW-DF2 missed our pass mark (0.2 eV and 25%, with differences under 50% off and 85% right in sign). RPBE met it. Trends between faces are barely tested. No measured case had a halogen, a precursor or a large ligand, or was on Mo or a silicide.", "That check is of clean faces. Among spectators only two values were checked, water's binding among O on Ru and CO's barrier to burning among O on Rh (with 0.44 of a layer, against the measured 0.5), and the mean absolute error was 0.18 eV (20% of the mean size) in rev-vdW-DF2, 0.33 (37%) in r²SCAN+rVV10, 0.18 (21%) in optB88-vdW and 0.27 (30%) in RPBE. These are too few for a pass.", "A lower arrangement may exist. A fragment that is no step's reactant has seldom had such a start.", "Of 161 random states and tops on covered faces, a search twice as long from another seed found one lower by over 0.1 eV for 29 (18%), by 1.12 eV at most, and only a higher one for 25. It found one for 1 of the 2 that had none.", "In 14 random cases with no spin in the narrower cells, VASP's r²SCAN+rVV10 gave the saddles' heights over their two ends within 0.008 eV of this program's on average (1.0% of their mean size), and 0.04 eV at worst."], "outcome": "The top is a saddle that was converged on DFT's forces, with a negative curvature along its mode. DFT relaxations from its two sides gave the structures before and after it. Those could stop at 0.05 eV/Å, so either may be a shelf and no true minimum.", "top_above_the_reactants_eV": {"covered": {"rev-vdW-DF2": 0.37, "r²SCAN+rVV10": 0.38, "optB88-vdW": 0.38, "RPBE": 0.34, "range": "0.04 eV, 11% of their mean size (0.01 eV without RPBE)"}, "clean": {"rev-vdW-DF2": 0.4, "r²SCAN+rVV10": 0.44, "optB88-vdW": 0.39, "RPBE": 0.89}}, "in_rev-vdW-DF2": {"apart": {"HCOOH*": "O to 2 Mo", "CHOH*": "C to 2 Mo", "O*": "O to 3 Mo"}, "along_the_path": {"before": {"eV_against_the_top_on_the_structures_mesh": -0.17, "parting_O1–C2_Å": 1.39, "bonded": "O to 2 Mo; C to 1 Mo"}, "top": {"eV_against_the_top_on_the_structures_mesh": 0.0, "parting_O1–C2_Å": 1.77, "bonded": "O to 2 Mo; C to 1 Mo"}, "after": {"eV_against_the_top_on_the_structures_mesh": -0.44, "parting_O1–C2_Å": 2.63, "bonded": "O to 2 Mo; C to 2 Mo"}}, "at_the_top": {"bonds_to_the_slab_Å": {"O1–Mo(s)": [1.98, 2.02], "C2–Mo(s)": [2.13]}, "own_bonds_Å": {"O1–C2": 1.77, "C2–H3": 1.1, "C2–O4": 1.31, "O4–H5": 0.99}, "bader_charge_e": -0.62, "bader_charges_e": {"O1": -0.87, "C2": 0.61, "H3": 0.12, "O4": -1.08, "H5": 0.6}, "work_function_eV": {"the_layer_alone": 6.08, "with_it": 6.01}, "wavenumbers_cm-1": "267i 102 172 235 295 396 481 539 673 1019 1162 1301 1358 3041 3465", "to_the_nearest_spectators_Å": ["H5–O(l) 2.10", "O1–O(l) 2.75", "H5–O(l) 2.81"], "structure_Å": "O1 0.00 0.00 1.35; C2 -1.12 1.28 1.87; H3 -1.68 0.74 2.65; O4 -0.44 2.29 2.37; H5 0.01 2.79 1.64; Mo(s) 0.80 -1.22 0.02; Mo(s) -1.18 0.63 -0.15; O(l) 0.27 2.22 -0.37; O(l) -0.64 -2.52 0.46; O(l) 1.34 4.94 0.44"}}, "doubts": ["The barrier to getting through the layer from the gas has no estimate here, and may be what limits this step."], "notes_on_the_results": {"doubts": ["The top is taken against the reactant's rearranged layer too."]}, "run_times": ["a search for a fragment's layers with the learned potential PET-MAD (92 atoms): 1,956 s on 16 vCPUs (AMD EPYC).", "anneals by molecular dynamics, and relaxations with a learned potential, and not DFT (81 atoms): 141 s on one shared H100.", "relaxations with a learned potential, and not DFT (81 atoms): 2 s on one shared H100.", "rev-vdW-DF2 relaxation of a slab in our DFT code, 5 runs (81 atoms): 82 to 130 s each on 16 vCPUs (AMD EPYC, Intel Xeon).", "rev-vdW-DF2 single point on a slab in our DFT code, with a search for lower electronic states, 5 runs (81 to 86 atoms): 18 to 520 s each on 16 vCPUs (AMD EPYC, Intel Xeon).", "a search for a fragment's poses with the learned potential PET-MAD (71 atoms): 361 s on 16 vCPUs (Intel Xeon).", "a search for a step's saddles with the learned potential PET-MAD, 2 runs (71 to 86 atoms): 715 to 1,027 s each on 16 vCPUs (Intel Xeon).", "a search for a fragment's poses among spectators with the learned potential PET-MAD (86 atoms): 411 s on 16 vCPUs (AMD EPYC).", "rev-vdW-DF2 search for a saddle and its ends in our DFT code, with the learned potential PET-MAD choosing the steps (86 atoms): 831 s on 16 vCPUs (AMD EPYC).", "r²SCAN+rVV10 single point on a slab in our DFT code, with a search for lower electronic states, 3 runs (81 to 86 atoms): 167 to 199 s each on 16 vCPUs (AMD EPYC).", "optB88-vdW single point on a slab in our DFT code, with a search for lower electronic states, 3 runs (81 to 86 atoms): 73 to 88 s each on 16 vCPUs (AMD EPYC).", "RPBE single point on a slab in our DFT code, with a search for lower electronic states, 3 runs (81 to 86 atoms): 53 to 76 s each on 16 vCPUs (AMD EPYC, Intel Xeon).", "rev-vdW-DF2 force constants of an adsorbate by finite differences in our DFT code (86 atoms): 624 s on 16 vCPUs (AMD EPYC)."]}